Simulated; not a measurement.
{"formula": "BiCrO3", "space_group": "Pnma", "property": "dielectric response", "method": {"name": "r²SCAN+U (U = 1 eV on Cr) finite displacements for the vibrations and the Born charges, by forces and Berry phases, and HSE06 perturbation theory for the electronic permittivity, at 0 K, in its magnetic order", "program": "dft", "known_error": "In our tests of this method on magnetic insulators in which HSE06 gave a value, most of them with a U, the electronic permittivity was typically 5% from the measured one (12 crystals, whose mean errors reached 10%), and the static one typically 7% (15, many measured at room temperature, whose mean errors reached 21%)."}, "notes": ["The indices and the reflectance, at normal incidence, hold well below the gap and above the vibrations, and the polarisability is by Clausius and Mossotti's relation. A single permittivity is a mean over directions, and the single index and the reflectance follow from the mean electronic permittivity. The principal indices are listed lowest first, and the birefringence is their spread.", "Tensors have x along a and y in the plane of a and b, and a Born tensor is that of the atom at its site's listed position, with a row for each direction of the field. An element's sites are numbered in the structure's order.", "The listed frequencies are harmonic, at Γ and transverse, with each degenerate set given once. Stability away from Γ wasn't calculated.", "The values leave out spin–orbit coupling.", "The remaining notes are on the crystal's structure and ground state.", "The measured crystal that matches it was made under high pressure, and may be only metastable at normal pressure.", "In our tests on oxides, the gap in r²SCAN with a U missed measured ones by 0.5 eV on average, and was about as often too wide as too narrow.", "With spin–orbit coupling a gap in r²SCAN+U is usually too narrow, so it needn't be nearer the real one than the gap without.", "r²SCAN+U can choose the wrong magnetic order, or give one to a crystal that really has none."], "caution": "Some of these results are doubtful; see the notes after them.", "structure": {"cell": {"a": 5.574, "b": 7.741, "c": 5.404}, "sites": [["Bi", "4c", 0.0479, 0.25, 0.4921], ["Cr", "4a", 0, 0, 0], ["O", "4c", 0.4764, 0.25, 0.5879], ["O", "8d", 0.2033, 0.5425, 0.6999]], "relaxed_in": "r²SCAN+U (U = 1 eV on Cr)", "starting_structure": "a measured one from the Crystallography Open Database"}, "values": {"static_permittivity": 96.1, "electronic_permittivity": 6.53, "ionic_permittivity": 89.5, "refractive_index": 2.55, "principal_refractive_indices": [2.534, 2.559, 2.572], "birefringence": 0.037, "reflectance_below_the_gap": 0.191, "electronic_polarisability_Å3_per_formula_unit": 9.02, "static_permittivity_tensor": [[48.0, 0, 0], [0, 169, 0], [0, 0, 71.4]], "electronic_permittivity_tensor": [[6.42, 0, 0], [0, 6.55, 0], [0, 0, 6.61]], "born_charges_e": [{"site": "Bi", "mean": 5.21, "tensor": [[5.08, 0, 0.12], [0, 5.24, 0], [0.62, 0, 5.3]]}, {"site": "Cr", "mean": 3.49, "tensor": [[3.58, -0.24, 0.32], [-0.09, 3.44, 0.2], [0.07, -0.11, 3.46]]}, {"site": "O1", "mean": -2.81, "tensor": [[-2.42, 0, -0.68], [0, -3.11, 0], [-0.6, 0, -2.9]]}, {"site": "O2", "mean": -2.95, "tensor": [[-3.12, 0.18, 0.21], [0.14, -2.78, -0.17], [0.16, -0.26, -2.93]]}], "infrared_active_frequencies_cm-1": [59, 93, 94, 100, 122, 194, 241, 255, 289, 305, 316, 333, 344, 349, 354, 364, 400, 404, 409, 454, 492, 492, 512, 517, 517], "permittivity_that_each_adds": [51.8, 2.4, 12.8, 6.37, 8.71, 0.02, 0.03, 0.06, 0.65, 0.0, 1.05, 1.87, 0.03, 0.04, 0.01, 0.04, 0.64, 1.31, 0.02, 0.06, 0.01, 0.66, 0.37, 0.55, 0.12], "other_optical_frequencies_cm-1": [53, 58, 69, 72, 93, 107, 138, 162, 193, 209, 236, 247, 262, 281, 282, 314, 321, 352, 355, 359, 370, 389, 396, 484, 495, 515, 531, 533, 540, 627, 648, 671], "highest_polar_longitudinal_frequency_cm-1": 652}, "ground_state": {"method": "r²SCAN+U", "program": "dft", "energy_above_hull_meV_per_atom": 20, "magnetic_order": "antiferromagnetic"}, "notes_on_the_results": {"notes": ["Perturbation theory here doesn't take r²SCAN with spin, so the electronic permittivity is HSE06's, on the same structure. The field's k-mesh was a little too coarse. So HSE06's response is corrected by half of the change that PBEsol+U shows from that mesh to a converged one, since HSE06's electronic permittivity changed by about that share in our tests. Uncorrected, the mean electronic permittivity is 6.42.", "Of the 89.5 that the ions add to the mean permittivity, 51.8 comes from the vibration at 59 cm⁻¹ (kinetic energy 53% O, 28% Bi and 19% Cr), 12.8 from that at 94 cm⁻¹ (56% Bi, 29% O and 16% Cr) and 8.71 from that at 122 cm⁻¹ (39% Bi, 35% O and 27% Cr). The polar vibrations' mean frequency, weighted by what each adds and taken over inverse squares, is 71 cm⁻¹.", "The lowest optical vibration's kinetic energy is 90% Bi, and the highest one's 100% O.", "The structure's symmetry forbids piezoelectricity.", "For comparison, the crystal was relaxed again and calculated wholly in PBEsol, with a U of 2.8 eV on Cr. Its volume there is 0.9% smaller. That gives a mean electronic permittivity of 7.96 and a static one of 67.7, with the lowest vibration at 60 cm⁻¹. That relaxation, and any run in PBEsol with phonons or Berry phases, count in this record's times, but not in its values."]}, "run_times": {"this_property": ["r²SCAN+U finite-difference Γ-point phonons with their ground state (20 atoms, 72 k-points, spin-polarised): 11 min on 16 vCPUs (AMD EPYC).", "r²SCAN+U single point with Berry-phase polarisation, 18 runs (20 atoms, 144 k-points, spin-polarised): 73 s to 2.3 min each on 16 vCPUs (AMD EPYC), summing to 33 min.", "HSE06 single point (20 atoms, 24 k-points, spin-polarised): 34 s on 16 vCPUs (AMD EPYC).", "HSE06 DFPT permittivity and Born charges with their ground state (20 atoms, 24 k-points, spin-polarised): 21 min on 32 vCPUs (AMD EPYC).", "PBEsol+U single point (20 atoms, 36 k-points, spin-polarised): 9 s on 4 vCPUs (AMD EPYC).", "PBEsol+U single point, 2 runs (20 atoms, 180 k-points, spin-polarised): 11 to 13 s each on 16 vCPUs (AMD EPYC).", "PBEsol+U single point with band energies, 4 runs (20 atoms, 180 k-points, spin-polarised): from 16 s (bands at 25 k-points) to 27 s (bands at 101 k-points) on 16 vCPUs (AMD EPYC), summing to 80 s.", "PBEsol+U DFPT permittivity and Born charges with their ground state, 2 runs (20 atoms, spin-polarised): 82 s (24 k-points) and 6.5 min (72 k-points, 384-point k-mesh for the field's response in a reduced basis) on 16 vCPUs (AMD EPYC).", "PBEsol+U relaxation (20 atoms, 36 k-points, spin-polarised, 6 steps): 9 s on 16 vCPUs (AMD EPYC).", "PBEsol+U DFPT Γ-point phonons, permittivity and Born charges with their ground state (20 atoms, 72 k-points, 384-point k-mesh for the field's response in a reduced basis, spin-polarised): 23 min on 16 vCPUs (AMD EPYC).", "Together these used 32 vCPU-hours."]}}